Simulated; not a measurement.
{"formula": "K2MnCl4", "space_group": "P2_1/c", "property": "electric field gradients and quadrupole couplings", "method": {"name": "r²SCAN+U+rVV10 (U = 1.7 eV on Mn)", "program": "dft", "known_error": "In our tests on 74 crystals, none a known magnet or with a U, 83 quadrupole couplings lay typically 10% from the measured ones, but small ones can be far off, and in four salts with nearly degenerate d orbitals Fe's Mössbauer splittings were mostly 1.6 to 3 times too large."}, "notes": ["The gradients are for atoms at rest. Vzz is the tensor's principal value of largest size. A coupling is the size of eQVzz/h, for the isotope's tabulated quadrupole moment Q (Stone, IAEA, INDC(NDS)-0833, 2021). A site's number counts its element's sites in the structure's order.", "The gradients are those of the magnetic state, whose order, uneven filling of the orbitals or slight distortion can give a site a gradient or an asymmetry that the structure's symmetry forbids. Where it makes a site's atoms differ, the largest is given. An NQR line leaves out the hyperfine field of that order, which would split it.", "The remaining notes are on the crystal's structure and ground state.", "In our tests on five chlorides and bromides, the gap in r²SCAN with a U was up to 1.5 eV too narrow.", "r²SCAN+U+rVV10 can choose the wrong magnetic order, or give one to a crystal that really has none."], "caution": "Some of these results are doubtful; see the notes after them.", "values": {"sites": {"K1": {"Vzz_1e21_V_per_m2": 0.99, "asymmetry": 0.93, "isotope": "39K", "quadrupole_coupling_size_MHz": 1.44, "highest_NQR_line_MHz": 0.821}, "K2": {"Vzz_1e21_V_per_m2": 1.2, "asymmetry": 0.16, "isotope": "39K", "quadrupole_coupling_size_MHz": 1.75, "highest_NQR_line_MHz": 0.876}, "Mn": {"Vzz_1e21_V_per_m2": 1.19, "asymmetry": 0.52, "isotope": "55Mn", "quadrupole_coupling_size_MHz": 9.46, "highest_NQR_line_MHz": 2.71}, "Cl1": {"Vzz_1e21_V_per_m2": 6.59, "asymmetry": 0.07, "Vzz_axis": "towards a neighbouring Mn", "isotope": "35Cl", "quadrupole_coupling_size_MHz": 13.0, "highest_NQR_line_MHz": 6.51}, "Cl2": {"Vzz_1e21_V_per_m2": 6.7, "asymmetry": 0.3, "Vzz_axis": "towards a neighbouring Mn", "isotope": "35Cl", "quadrupole_coupling_size_MHz": 13.2, "highest_NQR_line_MHz": 6.72}, "Cl3": {"Vzz_1e21_V_per_m2": 6.86, "asymmetry": 0.11, "Vzz_axis": "towards a neighbouring Mn", "isotope": "35Cl", "quadrupole_coupling_size_MHz": 13.6, "highest_NQR_line_MHz": 6.79}, "Cl4": {"Vzz_1e21_V_per_m2": 5.87, "asymmetry": 0.19, "Vzz_axis": "towards a neighbouring Mn", "isotope": "35Cl", "quadrupole_coupling_size_MHz": 11.6, "highest_NQR_line_MHz": 5.83}}}, "structure": {"cell": {"a": 6.871, "b": 9.507, "c": 12.711, "beta": 106.78}, "sites": [["K", "4e", 0.0846, 0.0898, 0.3318], ["K", "4e", 0.2713, 0.6437, 0.5075], ["Mn", "4e", 0.3863, 0.1525, 0.6817], ["Cl", "4e", 0.1911, 0.1462, 0.1068], ["Cl", "4e", 0.263, 0.6964, 0.7797], ["Cl", "4e", 0.2859, 0.541, 0.0628], ["Cl", "4e", 0.288, 0.1041, 0.8426]], "relaxed_in": "r²SCAN+U+rVV10 (U = 1.7 eV on Mn)", "starting_structure": "a guess, made by putting other elements into another crystal's structure, and relaxing or resizing it with learned potentials"}, "ground_state": {"method": "r²SCAN+U+rVV10", "program": "dft", "energy_above_hull_meV_per_atom": 35, "magnetic_order": "ferromagnetic", "kind_of_order_is_decided_in_this_method": false}, "notes_on_the_results": {"notes": ["By Löwdin's projections, Cl1's p orbital along the axis of Vzz holds 1.84 electrons, and the two across it 1.94 each on average; Cl2's p orbital along the axis of Vzz holds 1.84 electrons, and the two across it 1.94 each on average; Cl3's p orbital along the axis of Vzz holds 1.84 electrons, and the two across it 1.94 each on average. These counts move charge from anions to cations, so they compare only between sites with like neighbours, and to about 0.03 electron. In our tests an imbalance of under 0.2 electron followed the gradient poorly.", "Where the asymmetry is near 1, Vzz's sign and axis say little.", "The remaining notes are on the crystal's structure and ground state.", "Another structure of this formula, one built by analogy with a form of Rb₂MnCl₄, in space group I4/mmm, lies 15 meV per atom below the crystal.", "The magnetic order is undecided, since the lowest states are too close to rank with confidence.", "The gap depends on the order: in r²SCAN+U+rVV10 and on the same k-points, another state, with opposed spins and no net moment, has a gap that is 0.27 eV wider."]}, "run_times": {"this_property": ["r²SCAN+U+rVV10 single point with electric field gradients (28 atoms, 48 k-points, spin-polarised): 2.6 min on 16 vCPUs (Intel Xeon).", "r²SCAN+U+rVV10 single point (28 atoms, 48 k-points, spin-polarised): 1.8 min on 16 vCPUs (Intel Xeon).", "Together these used 70 vCPU-minutes."]}}